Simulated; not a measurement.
{"formula": "CsKPaBr6", "space_group": "P-31c", "property": "magnetic ground state among collinear orders", "method": {"name": "r²SCAN+rVV10", "program": "dft", "known_error": "On compounds of Ce, Yb and the actinides in our tests, it told rightly whether a magnet has a net moment or is an antiferromagnet in 29 of 41, and gave moments to 30 of 43 that have no magnetic order. Its competing phases and elements may have used any of our builds. Put on one zero, their energies agreed within 0.13 meV per atom in nine of ten, but about one magnetic run in fifty ended in another state."}, "notes": ["The moments are spins alone, and a site's is that within a sphere whose radius is about 0.4 of its atom's shortest bond.", "The values with spin–orbit coupling rest on a further run, with no atom moved and the spins started along c. All the others leave it out.", "Few compounds of Pa have been made, so a missing competing phase is likelier than usual.", "A partly filled 5f shell has several states in r²SCAN, and a calculation can end in one that is up to 0.1 eV per atom above the lowest, with another gap and another ranking of the magnetic orders.", "The moments on protactinium are the spins alone, without the orbital moment, which opposes the spin and is usually as large or larger. The real moments on protactinium, and their order, may be quite different, or they may vanish.", "r²SCAN puts the filled 5f levels of protactinium too high and the empty ones too low, so the real gap may be much wider than r²SCAN's, as it was by 1.5 to 2 eV in our tests of three dioxides.", "With spin–orbit coupling a gap in r²SCAN+rVV10 is usually too narrow, so it needn't be nearer the real one than the gap without."], "caution": "Some of these results are doubtful; see the notes after them.", "values": {"magnetic_order": "ferromagnetic", "kind_of_order_is_decided_in_this_method": false, "net_moment_μB_per_formula_unit": 1.0, "magnetisation_T": 0.03, "site_moments_μB": {"Pa": 0.97}, "with_spin_orbit": {"sizes_of_spin_moments_μB": {"Pa": 0.9}, "net_spin_moment_μB_per_formula_unit": 0.94}, "without_it_on_the_same_k_points": {"sizes_of_spin_moments_μB": {"Pa": 0.97}, "net_spin_moment_μB_per_formula_unit": 1.0}}, "structure": {"cell": {"a": 8.147, "c": 13.555}, "sites": [["Cs", "2b", 0, 0, 0], ["K", "2c", "1/3", "2/3", 0.25], ["Pa", "2d", "2/3", "1/3", 0.25], ["Br", "12i", 0.0422, 0.3971, 0.6301]], "relaxed_in": "r²SCAN+rVV10", "starting_structure": "a calculated one from the Alexandria database"}, "ground_state": {"method": "r²SCAN+rVV10", "program": "dft", "energy_above_hull_meV_per_atom": 65}, "notes_on_the_results": {"notes": ["The magnetic order is undecided, since the lowest states are too close to rank with confidence. One of them has opposed spins and no net moment, and the values are for another. The spins lie 8.1 Å or more apart and hardly couple, so they would be paramagnetic at all but the lowest temperatures.", "This is the lowest state found from 12 collinear starts. With the full k-points, and relaxed only where that promised a gain, the best other state, in which the share of Pa–Pa pairs that are opposed is none at 8.15 Å and all at 8.25 Å, lies within 0.1 meV per Pa of it."]}}